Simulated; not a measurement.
{"formula": "TbNi(SO4)(OH)3", "space_group": "P2_12_12_1", "property": "infrared spectrum", "method": {"name": "r²SCAN+U (U = 2.4 eV on Ni), from the harmonic vibrations at Γ and the Born charges, with those charges from Berry phases, and with the electronic permittivity in HSE06", "program": "our DFT code", "known_error": "In our tests of r²SCAN on 200 measured infrared and Raman lines of 41 crystals, half of the frequencies were within 1.6% and nine in ten within 7%, soft ones worst, but no intensity was compared with a measurement; none of those tests used our PAW files with 4f in the core or was on a magnet."}, "notes": ["In our tests HSE06's electronic permittivity was 5% below the measured one in MnO, and 7 to 25% below PBEsol+U's in four oxides.", "By symmetry, the optical modes are 39A, seen in Raman spectra alone; and 38B1 + 38B2 + 38B3, seen in both Raman and infrared spectra.", "Only a few kinds of bond are examined in naming a mode's motion, so it may also stretch others.", "The lines are at their harmonic, transverse frequencies. Stability away from Γ wasn't calculated. Intensities are areas, averaged over directions and for a mole of the formula as it's written. A relative one has the largest as 100, and is null where symmetry forbids the line. Brackets give the direction of the field that is absorbed. Only the main shares of the kinetic energy are given.", "Harmonic stretches of bonds to H lie several per cent above the real ones.", "The remaining notes are on the crystal's structure and ground state.", "A real form can lie above another if it is made at high pressure or temperature. DFT can also misrank two forms, as r²SCAN puts rutile above anatase, and hcp Co above bcc.", "Tb is calculated as trivalent, with its 4f electrons held in the core, so their moment and levels are left out. Its PAW file is pslibrary's, regenerated with an added f projector that was set by agreement with VASP.", "Tb's filled 4f level can really lie above the anions' bands, and narrow the gap greatly.", "In our tests on oxides of divalent Mn or Ni, the gap in r²SCAN with a U was mostly too narrow, by up to 1.8 eV.", "r²SCAN+U can choose the wrong magnetic order, or give one to a crystal that really has none."], "caution": "The crystal's structure or ground state is in some doubt; see the notes after the results.", "structure": {"cell": {"a": 6.19, "b": 6.52, "c": 13.316}, "sites": [["Tb", "4a", 0.2249, 0.1868, 0.4231], ["Ni", "4a", 0.0352, 0.2573, 0.9951], ["H", "4a", 0.0507, 0.0393, 0.6192], ["H", "4a", 0.0869, 0.9612, 0.1013], ["H", "4a", 0.1989, 0.7511, 0.3481], ["S", "4a", 0.2201, 0.525, 0.6823], ["O", "4a", -0.002, 0.9389, 0.8059], ["O", "4a", 0.0068, 0.562, 0.9474], ["O", "4a", 0.0244, 0.9541, 0.035], ["O", "4a", 0.1327, 0.6353, 0.1449], ["O", "4a", 0.1984, 0.3971, 0.2785], ["O", "4a", 0.2067, 0.8271, 0.4099], ["O", "4a", 0.2166, 0.6986, 0.6077]], "relaxed_in": "r²SCAN+U (U = 2.4 eV on Ni)", "starting_structure": "a measured one from the Crystallography Open Database"}, "values": {"infrared_active_lines": 114, "strongest_line_cm-1": 1145, "its_intensity_km_per_mol": 923, "total_intensity_km_per_mol": 6922, "highest_polar_longitudinal_frequency_cm-1": 3800, "lines": [{"frequency_cm-1": 45, "symmetry": "A", "relative_intensity": null, "raman_active": true, "kinetic_energy": "Tb 48%, O 29%, Ni 17%"}, {"frequency_cm-1": 52, "symmetry": "B1 (∥ c)", "relative_intensity": 0, "raman_active": true, "kinetic_energy": "Tb 53%, O 25%, Ni 17%"}, {"frequency_cm-1": 63, "symmetry": "B3 (∥ a)", "relative_intensity": 0, "raman_active": true, "kinetic_energy": "Tb 52%, O 40%"}, {"frequency_cm-1": 72, "symmetry": "B2 (∥ b)", "relative_intensity": 0, "raman_active": true, "kinetic_energy": "Tb 62%, O 35%"}, {"frequency_cm-1": 95, "symmetry": "B1 (∥ c)", "relative_intensity": 0, "raman_active": true, "kinetic_energy": "O 53%, Ni 20%, Tb 19%"}, {"frequency_cm-1": 97, "symmetry": "B2 (∥ b)", "relative_intensity": 0, "raman_active": true, "kinetic_energy": "Ni 47%, O 39%"}, {"frequency_cm-1": 98, "symmetry": "A", "relative_intensity": null, "raman_active": true, "kinetic_energy": "Tb 52%, O 36%"}, {"frequency_cm-1": 109, "symmetry": "B1 (∥ c)", "relative_intensity": 2, "raman_active": true, "kinetic_energy": "O 41%, Tb 33%, Ni 16%"}, {"frequency_cm-1": 111, "symmetry": "A", "relative_intensity": null, "raman_active": true, "kinetic_energy": "Tb 48%, O 39%"}, {"frequency_cm-1": 117, "symmetry": "A", "relative_intensity": null, "raman_active": true, "kinetic_energy": "O 48%, Tb 45%"}, {"frequency_cm-1": 122, "symmetry": "A", "relative_intensity": null, "raman_active": true, "kinetic_energy": "Ni 53%, Tb 24%, O 20%"}, {"frequency_cm-1": 122, "symmetry": "B3 (∥ a)", "relative_intensity": 0, "raman_active": true, "kinetic_energy": "Tb 72%, O 18%"}, {"frequency_cm-1": 124, "symmetry": "B3 (∥ a)", "relative_intensity": 2, "raman_active": true, "kinetic_energy": "Ni 44%, Tb 40%"}, {"frequency_cm-1": 129, "symmetry": "B2 (∥ b)", "relative_intensity": 0, "raman_active": true, "kinetic_energy": "O 48%, Tb 44%"}, {"frequency_cm-1": 130, "symmetry": "B3 (∥ a)", "relative_intensity": 0, "raman_active": true, "kinetic_energy": "O 51%, Tb 36%"}, {"frequency_cm-1": 135, "symmetry": "B2 (∥ b)", "relative_intensity": 13, "raman_active": true, "kinetic_energy": "O 59%, Tb 22%"}, {"frequency_cm-1": 137, "symmetry": "A", "relative_intensity": null, "raman_active": true, "kinetic_energy": "Tb 39%, O 34%, Ni 23%"}, {"frequency_cm-1": 139, "symmetry": "B1 (∥ c)", "relative_intensity": 2, "raman_active": true, "kinetic_energy": "O 76%"}, {"frequency_cm-1": 148, "symmetry": "B3 (∥ a)", "relative_intensity": 4, "raman_active": true, "kinetic_energy": "O 61%, Ni 20%"}, {"frequency_cm-1": 151, "symmetry": "B3 (∥ a)", "relative_intensity": 0, "raman_active": true, "kinetic_energy": "O 49%, Ni 39%"}, {"frequency_cm-1": 153, "symmetry": "B1 (∥ c)", "relative_intensity": 2, "raman_active": true, "kinetic_energy": "O 55%, Tb 31%"}, {"frequency_cm-1": 156, "symmetry": "A", "relative_intensity": null, "raman_active": true, "kinetic_energy": "O 54%, Ni 41%"}, {"frequency_cm-1": 159, "symmetry": "B2 (∥ b)", "relative_intensity": 0, "raman_active": true, "kinetic_energy": "O 67%, Tb 24%"}, {"frequency_cm-1": 163, "symmetry": "B3 (∥ a)", "relative_intensity": 0, "raman_active": true, "kinetic_energy": "O 77%, S 21%", "motion": "shifts SO₄ groups"}, {"frequency_cm-1": 165, "symmetry": "B1 (∥ c)", "relative_intensity": 0, "raman_active": true, "kinetic_energy": "O 68%, Tb 19%"}, {"frequency_cm-1": 175, "symmetry": "A", "relative_intensity": null, "raman_active": true, "kinetic_energy": "O 74%"}, {"frequency_cm-1": 176, "symmetry": "A", "relative_intensity": null, "raman_active": true, "kinetic_energy": "O 70%"}, {"frequency_cm-1": 177, "symmetry": "B2 (∥ b)", "relative_intensity": 2, "raman_active": true, "kinetic_energy": "O 73%, Tb 20%"}, {"frequency_cm-1": 181, "symmetry": "B1 (∥ c)", "relative_intensity": 0, "raman_active": true, "kinetic_energy": "Tb 44%, O 44%"}, {"frequency_cm-1": 182, "symmetry": "B2 (∥ b)", "relative_intensity": 0, "raman_active": true, "kinetic_energy": "O 45%, Tb 40%"}, {"frequency_cm-1": 186, "symmetry": "B3 (∥ a)", "relative_intensity": 11, "raman_active": true, "kinetic_energy": "O 64%, Ni 16%"}, {"frequency_cm-1": 192, "symmetry": "A", "relative_intensity": null, "raman_active": true, "kinetic_energy": "O 67%, S 22%", "motion": "shifts SO₄ groups"}, {"frequency_cm-1": 194, "symmetry": "B3 (∥ a)", "relative_intensity": 0, "raman_active": true, "kinetic_energy": "Ni 72%, O 23%"}, {"frequency_cm-1": 195, "symmetry": "A", "relative_intensity": null, "raman_active": true, "kinetic_energy": "Ni 72%, O 23%"}, {"frequency_cm-1": 199, "symmetry": "B2 (∥ b)", "relative_intensity": 0, "raman_active": true, "kinetic_energy": "O 47%, Ni 34%"}, {"frequency_cm-1": 209, "symmetry": "B1 (∥ c)", "relative_intensity": 7, "raman_active": true, "kinetic_energy": "O 47%, Ni 34%"}, {"frequency_cm-1": 215, "symmetry": "B1 (∥ c)", "relative_intensity": 2, "raman_active": true, "kinetic_energy": "O 82%", "motion": "turns SO₄ groups"}, {"frequency_cm-1": 217, "symmetry": "B3 (∥ a)", "relative_intensity": 0, "raman_active": true, "kinetic_energy": "O 57%, S 26%", "motion": "shifts SO₄ groups"}, {"frequency_cm-1": 222, "symmetry": "B2 (∥ b)", "relative_intensity": 0, "raman_active": true, "kinetic_energy": "O 71%, Ni 16%"}, {"frequency_cm-1": 232, "symmetry": "B2 (∥ b)", "relative_intensity": 0, "raman_active": true, "kinetic_energy": "Ni 45%, O 42%"}, {"frequency_cm-1": 234, "symmetry": "B1 (∥ c)", "relative_intensity": 2, "raman_active": true, "kinetic_energy": "Ni 57%, O 26%"}, {"frequency_cm-1": 236, "symmetry": "B3 (∥ a)", "relative_intensity": 0, "raman_active": true, "kinetic_energy": "O 81%", "motion": "turns SO₄ groups"}, {"frequency_cm-1": 239, "symmetry": "A", "relative_intensity": null, "raman_active": true, "kinetic_energy": "O 73%, Ni 18%", "motion": "turns SO₄ groups"}, {"frequency_cm-1": 248, "symmetry": "B1 (∥ c)", "relative_intensity": 5, "raman_active": true, "kinetic_energy": "O 49%, Ni 46%"}, {"frequency_cm-1": 249, "symmetry": "B2 (∥ b)", "relative_intensity": 0, "raman_active": true, "kinetic_energy": "Ni 49%, O 44%"}, {"frequency_cm-1": 254, "symmetry": "B2 (∥ b)", "relative_intensity": 3, "raman_active": true, "kinetic_energy": "O 73%, Ni 20%", "motion": "shifts OH groups"}, {"frequency_cm-1": 255, "symmetry": "B1 (∥ c)", "relative_intensity": 1, "raman_active": true, "kinetic_energy": "O 72%, Ni 19%", "motion": "shifts OH groups"}, {"frequency_cm-1": 286, "symmetry": "B3 (∥ a)", "relative_intensity": 12, "raman_active": true, "kinetic_energy": "O 84%", "motion": "shifts OH groups"}, {"frequency_cm-1": 289, "symmetry": "A", "relative_intensity": null, "raman_active": true, "kinetic_energy": "O 85%", "motion": "shifts OH groups"}, {"frequency_cm-1": 304, "symmetry": "A", "relative_intensity": null, "raman_active": true, "kinetic_energy": "O 85%", "motion": "shifts OH groups"}, {"frequency_cm-1": 304, "symmetry": "B3 (∥ a)", "relative_intensity": 4, "raman_active": true, "kinetic_energy": "O 86%", "motion": "shifts OH groups"}, {"frequency_cm-1": 319, "symmetry": "B3 (∥ a)", "relative_intensity": 1, "raman_active": true, "kinetic_energy": "O 84%", "motion": "shifts OH groups"}, {"frequency_cm-1": 322, "symmetry": "A", "relative_intensity": null, "raman_active": true, "kinetic_energy": "O 82%", "motion": "shifts OH groups"}, {"frequency_cm-1": 329, "symmetry": "B3 (∥ a)", "relative_intensity": 0, "raman_active": true, "kinetic_energy": "O 88%", "motion": "shifts OH groups"}, {"frequency_cm-1": 330, "symmetry": "A", "relative_intensity": null, "raman_active": true, "kinetic_energy": "O 90%", "motion": "shifts OH groups"}, {"frequency_cm-1": 340, "symmetry": "B1 (∥ c)", "relative_intensity": 0, "raman_active": true, "kinetic_energy": "O 86%", "motion": "shifts OH groups"}, {"frequency_cm-1": 340, "symmetry": "B2 (∥ b)", "relative_intensity": 4, "raman_active": true, "kinetic_energy": "O 83%", "motion": "shifts OH groups"}, {"frequency_cm-1": 348, "symmetry": "B1 (∥ c)", "relative_intensity": 2, "raman_active": true, "kinetic_energy": "O 82%", "motion": "shifts OH groups"}, {"frequency_cm-1": 354, "symmetry": "B2 (∥ b)", "relative_intensity": 0, "raman_active": true, "kinetic_energy": "O 86%", "motion": "shifts OH groups"}, {"frequency_cm-1": 357, "symmetry": "B1 (∥ c)", "relative_intensity": 0, "raman_active": true, "kinetic_energy": "O 85%", "motion": "shifts OH groups"}, {"frequency_cm-1": 357, "symmetry": "B2 (∥ b)", "relative_intensity": 24, "raman_active": true, "kinetic_energy": "O 80%", "motion": "shifts OH groups"}, {"frequency_cm-1": 360, "symmetry": "A", "relative_intensity": null, "raman_active": true, "kinetic_energy": "O 90%", "motion": "shifts OH groups"}, {"frequency_cm-1": 363, "symmetry": "B3 (∥ a)", "relative_intensity": 0, "raman_active": true, "kinetic_energy": "O 90%", "motion": "shifts OH groups"}, {"frequency_cm-1": 366, "symmetry": "B1 (∥ c)", "relative_intensity": 3, "raman_active": true, "kinetic_energy": "O 85%", "motion": "shifts OH groups"}, {"frequency_cm-1": 371, "symmetry": "B2 (∥ b)", "relative_intensity": 2, "raman_active": true, "kinetic_energy": "O 84%", "motion": "shifts OH groups"}, {"frequency_cm-1": 385, "symmetry": "B1 (∥ c)", "relative_intensity": 1, "raman_active": true, "kinetic_energy": "O 81%", "motion": "shifts OH groups"}, {"frequency_cm-1": 386, "symmetry": "B2 (∥ b)", "relative_intensity": 4, "raman_active": true, "kinetic_energy": "O 82%", "motion": "shifts OH groups"}, {"frequency_cm-1": 402, "symmetry": "A", "relative_intensity": null, "raman_active": true, "kinetic_energy": "O 83%", "motion": "shifts OH groups"}, {"frequency_cm-1": 402, "symmetry": "B3 (∥ a)", "relative_intensity": 8, "raman_active": true, "kinetic_energy": "O 83%", "motion": "shifts OH groups"}, {"frequency_cm-1": 411, "symmetry": "B3 (∥ a)", "relative_intensity": 0, "raman_active": true, "kinetic_energy": "O 88%", "motion": "shifts OH groups"}, {"frequency_cm-1": 411, "symmetry": "A", "relative_intensity": null, "raman_active": true, "kinetic_energy": "O 88%", "motion": "shifts OH groups"}, {"frequency_cm-1": 436, "symmetry": "B3 (∥ a)", "relative_intensity": 4, "raman_active": true, "kinetic_energy": "O 81%", "motion": "shifts OH groups"}, {"frequency_cm-1": 438, "symmetry": "A", "relative_intensity": null, "raman_active": true, "kinetic_energy": "O 80%, Ni 16%", "motion": "shifts OH groups"}, {"frequency_cm-1": 441, "symmetry": "B1 (∥ c)", "relative_intensity": 9, "raman_active": true, "kinetic_energy": "O 85%"}, {"frequency_cm-1": 444, "symmetry": "B2 (∥ b)", "relative_intensity": 0, "raman_active": true, "kinetic_energy": "O 95%"}, {"frequency_cm-1": 445, "symmetry": "A", "relative_intensity": null, "raman_active": true, "kinetic_energy": "O 97%", "motion": "bends SO₄ groups"}, {"frequency_cm-1": 446, "symmetry": "B2 (∥ b)", "relative_intensity": 0, "raman_active": true, "kinetic_energy": "O 96%", "motion": "bends SO₄ groups"}, {"frequency_cm-1": 448, "symmetry": "B3 (∥ a)", "relative_intensity": 0, "raman_active": true, "kinetic_energy": "O 95%", "motion": "bends SO₄ groups"}, {"frequency_cm-1": 448, "symmetry": "B1 (∥ c)", "relative_intensity": 1, "raman_active": true, "kinetic_energy": "O 93%", "motion": "shifts OH groups"}, {"frequency_cm-1": 449, "symmetry": "B1 (∥ c)", "relative_intensity": 4, "raman_active": true, "kinetic_energy": "O 90%", "motion": "bends SO₄ groups"}, {"frequency_cm-1": 460, "symmetry": "B2 (∥ b)", "relative_intensity": 2, "raman_active": true, "kinetic_energy": "O 77%, Ni 18%", "motion": "shifts OH groups"}, {"frequency_cm-1": 467, "symmetry": "B1 (∥ c)", "relative_intensity": 0, "raman_active": true, "kinetic_energy": "O 89%", "motion": "shifts OH groups"}, {"frequency_cm-1": 469, "symmetry": "B3 (∥ a)", "relative_intensity": 0, "raman_active": true, "kinetic_energy": "O 95%", "motion": "bends SO₄ groups"}, {"frequency_cm-1": 472, "symmetry": "A", "relative_intensity": null, "raman_active": true, "kinetic_energy": "O 94%", "motion": "bends SO₄ groups"}, {"frequency_cm-1": 473, "symmetry": "B2 (∥ b)", "relative_intensity": 5, "raman_active": true, "kinetic_energy": "O 90%", "motion": "shifts OH groups"}, {"frequency_cm-1": 474, "symmetry": "A", "relative_intensity": null, "raman_active": true, "kinetic_energy": "O 95%", "motion": "shifts OH groups"}, {"frequency_cm-1": 476, "symmetry": "B3 (∥ a)", "relative_intensity": 0, "raman_active": true, "kinetic_energy": "O 94%", "motion": "shifts OH groups"}, {"frequency_cm-1": 495, "symmetry": "B1 (∥ c)", "relative_intensity": 2, "raman_active": true, "kinetic_energy": "O 89%", "motion": "shifts OH groups"}, {"frequency_cm-1": 498, "symmetry": "B2 (∥ b)", "relative_intensity": 1, "raman_active": true, "kinetic_energy": "O 87%", "motion": "shifts OH groups"}, {"frequency_cm-1": 568, "symmetry": "B1 (∥ c)", "relative_intensity": 0, "raman_active": true, "kinetic_energy": "H 81%, O 17%", "motion": "turns OH groups"}, {"frequency_cm-1": 570, "symmetry": "B3 (∥ a)", "relative_intensity": 58, "raman_active": true, "kinetic_energy": "H 76%, O 20%", "motion": "turns OH groups"}, {"frequency_cm-1": 571, "symmetry": "B2 (∥ b)", "relative_intensity": 4, "raman_active": true, "kinetic_energy": "H 82%, O 17%", "motion": "turns OH groups"}, {"frequency_cm-1": 575, "symmetry": "A", "relative_intensity": null, "raman_active": true, "kinetic_energy": "H 82%, O 16%", "motion": "turns OH groups"}, {"frequency_cm-1": 600, "symmetry": "A", "relative_intensity": null, "raman_active": true, "kinetic_energy": "O 69%, S 26%", "motion": "bends SO₄ groups"}, {"frequency_cm-1": 605, "symmetry": "B2 (∥ b)", "relative_intensity": 11, "raman_active": true, "kinetic_energy": "O 70%, S 26%", "motion": "bends SO₄ groups"}, {"frequency_cm-1": 607, "symmetry": "B3 (∥ a)", "relative_intensity": 8, "raman_active": true, "kinetic_energy": "O 66%, S 22%", "motion": "bends SO₄ groups"}, {"frequency_cm-1": 608, "symmetry": "B1 (∥ c)", "relative_intensity": 4, "raman_active": true, "kinetic_energy": "O 69%, S 25%", "motion": "bends SO₄ groups"}, {"frequency_cm-1": 613, "symmetry": "A", "relative_intensity": null, "raman_active": true, "kinetic_energy": "O 73%, S 26%", "motion": "bends SO₄ groups"}, {"frequency_cm-1": 613, "symmetry": "B1 (∥ c)", "relative_intensity": 3, "raman_active": true, "kinetic_energy": "O 70%, S 25%", "motion": "bends SO₄ groups"}, {"frequency_cm-1": 614, "symmetry": "B2 (∥ b)", "relative_intensity": 7, "raman_active": true, "kinetic_energy": "O 71%, S 25%", "motion": "bends SO₄ groups"}, {"frequency_cm-1": 614, "symmetry": "B3 (∥ a)", "relative_intensity": 0, "raman_active": true, "kinetic_energy": "O 73%, S 23%", "motion": "bends SO₄ groups"}, {"frequency_cm-1": 616, "symmetry": "B2 (∥ b)", "relative_intensity": 1, "raman_active": true, "kinetic_energy": "O 73%, S 20%", "motion": "bends SO₄ groups"}, {"frequency_cm-1": 617, "symmetry": "A", "relative_intensity": null, "raman_active": true, "kinetic_energy": "O 73%, S 21%", "motion": "bends SO₄ groups"}, {"frequency_cm-1": 620, "symmetry": "B1 (∥ c)", "relative_intensity": 2, "raman_active": true, "kinetic_energy": "O 74%, S 19%", "motion": "bends SO₄ groups"}, {"frequency_cm-1": 625, "symmetry": "B3 (∥ a)", "relative_intensity": 0, "raman_active": true, "kinetic_energy": "O 75%, S 20%", "motion": "bends SO₄ groups"}, {"frequency_cm-1": 655, "symmetry": "A", "relative_intensity": null, "raman_active": true, "kinetic_energy": "H 84%, O 15%", "motion": "turns OH groups"}, {"frequency_cm-1": 663, "symmetry": "B2 (∥ b)", "relative_intensity": 21, "raman_active": true, "kinetic_energy": "H 82%, O 17%", "motion": "turns OH groups"}, {"frequency_cm-1": 670, "symmetry": "B3 (∥ a)", "relative_intensity": 0, "raman_active": true, "kinetic_energy": "H 77%, O 22%", "motion": "turns OH groups"}, {"frequency_cm-1": 675, "symmetry": "B1 (∥ c)", "relative_intensity": 1, "raman_active": true, "kinetic_energy": "H 77%, O 20%", "motion": "turns OH groups"}, {"frequency_cm-1": 758, "symmetry": "B1 (∥ c)", "relative_intensity": 0, "raman_active": true, "kinetic_energy": "H 90%", "motion": "turns OH groups"}, {"frequency_cm-1": 764, "symmetry": "A", "relative_intensity": null, "raman_active": true, "kinetic_energy": "H 88%", "motion": "turns OH groups"}, {"frequency_cm-1": 765, "symmetry": "B3 (∥ a)", "relative_intensity": 2, "raman_active": true, "kinetic_energy": "H 91%", "motion": "turns OH groups"}, {"frequency_cm-1": 767, "symmetry": "B2 (∥ b)", "relative_intensity": 0, "raman_active": true, "kinetic_energy": "H 86%", "motion": "turns OH groups"}, {"frequency_cm-1": 770, "symmetry": "B2 (∥ b)", "relative_intensity": 16, "raman_active": true, "kinetic_energy": "H 87%", "motion": "turns OH groups"}, {"frequency_cm-1": 773, "symmetry": "B1 (∥ c)", "relative_intensity": 8, "raman_active": true, "kinetic_energy": "H 85%", "motion": "turns OH groups"}, {"frequency_cm-1": 773, "symmetry": "B3 (∥ a)", "relative_intensity": 1, "raman_active": true, "kinetic_energy": "H 91%", "motion": "turns OH groups"}, {"frequency_cm-1": 776, "symmetry": "A", "relative_intensity": null, "raman_active": true, "kinetic_energy": "H 89%", "motion": "turns OH groups"}, {"frequency_cm-1": 793, "symmetry": "B2 (∥ b)", "relative_intensity": 4, "raman_active": true, "kinetic_energy": "H 95%", "motion": "turns OH groups"}, {"frequency_cm-1": 798, "symmetry": "B1 (∥ c)", "relative_intensity": 0, "raman_active": true, "kinetic_energy": "H 95%", "motion": "turns OH groups"}, {"frequency_cm-1": 804, "symmetry": "A", "relative_intensity": null, "raman_active": true, "kinetic_energy": "H 91%", "motion": "turns OH groups"}, {"frequency_cm-1": 810, "symmetry": "B3 (∥ a)", "relative_intensity": 8, "raman_active": true, "kinetic_energy": "H 91%", "motion": "turns OH groups"}, {"frequency_cm-1": 862, "symmetry": "A", "relative_intensity": null, "raman_active": true, "kinetic_energy": "H 86%", "motion": "turns OH groups"}, {"frequency_cm-1": 862, "symmetry": "B2 (∥ b)", "relative_intensity": 57, "raman_active": true, "kinetic_energy": "H 83%", "motion": "turns OH groups"}, {"frequency_cm-1": 871, "symmetry": "B1 (∥ c)", "relative_intensity": 6, "raman_active": true, "kinetic_energy": "H 89%", "motion": "turns OH groups"}, {"frequency_cm-1": 876, "symmetry": "B3 (∥ a)", "relative_intensity": 1, "raman_active": true, "kinetic_energy": "H 90%", "motion": "turns OH groups"}, {"frequency_cm-1": 987, "symmetry": "B1 (∥ c)", "relative_intensity": 23, "raman_active": true, "kinetic_energy": "O 83%", "motion": "stretches S–O"}, {"frequency_cm-1": 998, "symmetry": "B3 (∥ a)", "relative_intensity": 0, "raman_active": true, "kinetic_energy": "O 91%", "motion": "stretches S–O"}, {"frequency_cm-1": 998, "symmetry": "B2 (∥ b)", "relative_intensity": 2, "raman_active": true, "kinetic_energy": "O 84%", "motion": "stretches S–O"}, {"frequency_cm-1": 998, "symmetry": "A", "relative_intensity": null, "raman_active": true, "kinetic_energy": "O 86%", "motion": "stretches S–O"}, {"frequency_cm-1": 1076, "symmetry": "B1 (∥ c)", "relative_intensity": 45, "raman_active": true, "kinetic_energy": "O 68%, S 28%", "motion": "stretches S–O"}, {"frequency_cm-1": 1087, "symmetry": "B2 (∥ b)", "relative_intensity": 31, "raman_active": true, "kinetic_energy": "O 64%, S 30%", "motion": "stretches S–O antisymmetrically"}, {"frequency_cm-1": 1092, "symmetry": "A", "relative_intensity": null, "raman_active": true, "kinetic_energy": "O 64%, S 32%", "motion": "stretches S–O antisymmetrically"}, {"frequency_cm-1": 1102, "symmetry": "B3 (∥ a)", "relative_intensity": 3, "raman_active": true, "kinetic_energy": "O 61%, S 34%", "motion": "stretches S–O antisymmetrically"}, {"frequency_cm-1": 1143, "symmetry": "A", "relative_intensity": null, "raman_active": true, "kinetic_energy": "O 55%, S 42%", "motion": "stretches S–O antisymmetrically"}, {"frequency_cm-1": 1143, "symmetry": "B2 (∥ b)", "relative_intensity": 31, "raman_active": true, "kinetic_energy": "O 56%, S 42%", "motion": "stretches S–O antisymmetrically"}, {"frequency_cm-1": 1144, "symmetry": "B1 (∥ c)", "relative_intensity": 6, "raman_active": true, "kinetic_energy": "O 56%, S 43%", "motion": "stretches S–O antisymmetrically"}, {"frequency_cm-1": 1145, "symmetry": "B3 (∥ a)", "relative_intensity": 100, "raman_active": true, "kinetic_energy": "O 56%, S 44%", "motion": "stretches S–O antisymmetrically"}, {"frequency_cm-1": 1161, "symmetry": "A", "relative_intensity": null, "raman_active": true, "kinetic_energy": "O 55%, S 44%", "motion": "stretches S–O antisymmetrically"}, {"frequency_cm-1": 1162, "symmetry": "B2 (∥ b)", "relative_intensity": 3, "raman_active": true, "kinetic_energy": "O 55%, S 44%", "motion": "stretches S–O antisymmetrically"}, {"frequency_cm-1": 1189, "symmetry": "B1 (∥ c)", "relative_intensity": 66, "raman_active": true, "kinetic_energy": "O 56%, S 42%", "motion": "stretches S–O antisymmetrically"}, {"frequency_cm-1": 1238, "symmetry": "B3 (∥ a)", "relative_intensity": 0, "raman_active": true, "kinetic_energy": "O 57%, S 42%", "motion": "stretches S–O antisymmetrically"}, {"frequency_cm-1": 3751, "symmetry": "B1 (∥ c)", "relative_intensity": 9, "raman_active": true, "kinetic_energy": "H 94%", "motion": "stretches O–H"}, {"frequency_cm-1": 3751, "symmetry": "A", "relative_intensity": null, "raman_active": true, "kinetic_energy": "H 94%", "motion": "stretches O–H"}, {"frequency_cm-1": 3751, "symmetry": "B2 (∥ b)", "relative_intensity": 0, "raman_active": true, "kinetic_energy": "H 94%", "motion": "stretches O–H"}, {"frequency_cm-1": 3752, "symmetry": "B3 (∥ a)", "relative_intensity": 0, "raman_active": true, "kinetic_energy": "H 94%", "motion": "stretches O–H"}, {"frequency_cm-1": 3773, "symmetry": "B1 (∥ c)", "relative_intensity": 13, "raman_active": true, "kinetic_energy": "H 94%", "motion": "stretches O–H"}, {"frequency_cm-1": 3774, "symmetry": "A", "relative_intensity": null, "raman_active": true, "kinetic_energy": "H 94%", "motion": "stretches O–H"}, {"frequency_cm-1": 3774, "symmetry": "B2 (∥ b)", "relative_intensity": 0, "raman_active": true, "kinetic_energy": "H 94%", "motion": "stretches O–H"}, {"frequency_cm-1": 3775, "symmetry": "B3 (∥ a)", "relative_intensity": 0, "raman_active": true, "kinetic_energy": "H 94%", "motion": "stretches O–H"}, {"frequency_cm-1": 3796, "symmetry": "B1 (∥ c)", "relative_intensity": 18, "raman_active": true, "kinetic_energy": "H 94%", "motion": "stretches O–H"}, {"frequency_cm-1": 3797, "symmetry": "B2 (∥ b)", "relative_intensity": 8, "raman_active": true, "kinetic_energy": "H 94%", "motion": "stretches O–H"}, {"frequency_cm-1": 3797, "symmetry": "A", "relative_intensity": null, "raman_active": true, "kinetic_energy": "H 94%", "motion": "stretches O–H"}, {"frequency_cm-1": 3800, "symmetry": "B3 (∥ a)", "relative_intensity": 0, "raman_active": true, "kinetic_energy": "H 94%", "motion": "stretches O–H"}]}, "ground_state": {"method": "r²SCAN+U", "program": "our DFT code", "energy_above_hull_meV_per_atom": 8, "magnetic_order_without_4f_moments": "ferromagnetic", "kind_of_order_is_decided_in_this_method": false}, "notes_on_the_results": {"notes": ["The Born charges, as means over directions and each element's atoms, are 3.84 for Tb, 1.99 for Ni, 0.39 for H, 3.88 for S and −1.55 for O. A line's dipole needn't follow from the mean Born charges, since their principal values run from −3.15 to −0.88 for O.", "The remaining notes are on the crystal's structure and ground state.", "The crystal lies 8 meV per atom above another structure of this formula, a measured one (COD 1508439) in space group Pnma.", "The magnetic order is undecided, since the lowest states are too close to rank with confidence."]}, "run_times": {"this_property": ["Our DFT code, r²SCAN+U finite-difference Γ-point phonons with their ground state (52 atoms, 18 k-points, spin-polarised): 97 min on 16 vCPUs (Intel Xeon).", "Our DFT code, r²SCAN+U single point with Berry-phase polarisation, 79 runs (52 atoms, 32 k-points, spin-polarised): 53 s to 4.6 min each on 16 vCPUs (Intel Xeon), summing to 2.2 h.", "Our DFT code, HSE06 single point (52 atoms, 8 k-points, spin-polarised): 11 min on 16 vCPUs (Intel Xeon).", "Our DFT code, HSE06 DFPT permittivity and Born charges with their ground state (52 atoms, 8 k-points, spin-polarised): 49 min on 32 vCPUs (Intel Xeon).", "Together these used 89 vCPU-hours."]}}